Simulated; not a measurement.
{"formula": "V6PdAs", "space_group": "Pm-3", "property": "optical response and colour of a metal", "method": {"name": "r²SCAN", "program": "dft", "known_error": "In our tests on 21 metals, its reflectance near 633 nm missed the measured one by 4 percentage points in the median, but by 19 to 28 in copper, TiN and AuAl₂, and in an earlier test by 38 in VN."}, "notes": ["The spectrum is that of independent particles, without local fields or spin–orbit coupling. The free electrons' damping isn't calculated, but taken as 0.1 eV. The transitions between bands are smeared by 0.1 eV, and their lifetimes, which would smooth peaks and dips, are left out.", "A reflectance is a flat surface's at normal incidence, and the colour is that of its mirror reflection in daylight. They and ε are means over polarisations. The film is free-standing and has that mean ε, and the sunlight is AM1.5G. The sphere is far smaller than the wavelength, and a value for a range is a mean over photon energy.", "These are the figures of the magnetic order that is given, and can change much with that order. The plasma energy and colour can be far off if the moments are false.", "The lowest plasmon is taken as the first energy at which ε₁ rises through zero with an ε₂ under 2, or under 5 if that zero is sharp. The strongest peak of energy loss can lie far higher. Over 8 eV ε₁ often grazes zero, so the plasmon can be many eV wide, and another zero could have counted. Its energy hasn't been tested against measurement."], "caution": "The crystal's structure or ground state is in some doubt; see the notes after the results.", "values": {"unscreened_plasma_energy_of_free_electrons_eV": 2.88, "lowest_plasmon_eV": 18.36, "interband_onset_eV": null, "reflectance_percent": {"450 nm": 61, "550 nm": 64, "633 nm": 68, "650 nm": 69}, "permittivity_at_633_nm": {"ε1": -12, "ε2": 33}, "interband_ε2": {"0.5 eV": 83, "0.75 eV": 66, "1 eV": 62, "1.25 eV": 60, "1.5 eV": 60, "2 eV": 31, "3 eV": 19, "5 eV": 9.8}, "plasmonic_quality_−ε1/ε2_at_633_nm": 0.36, "colour_CIELAB": {"L*": 84, "a*": 2, "b*": 3, "C*": 4}, "sunlight_absorbed_by_an_opaque_piece_percent": 33, "daylight_through_a_10_nm_film_percent": 15, "absorption_of_a_small_sphere_in_water_um2_per_um3": {"400 to 700 nm": 11, "700 to 1350 nm": 2.4}, "mean_interband_ε2_from_800_to_2500_nm": 64}, "structure": {"cell": {"a": 4.757}, "sites": [["V", "6f", 0.2523, 0, 0.5], ["Pd", "1a", 0, 0, 0], ["As", "1b", 0.5, 0.5, 0.5]], "relaxed_in": "r²SCAN", "starting_structure": "a calculated one, made by putting other elements into a structure from the Materials Project or the Crystallography Open Database and relaxing it with the learned potential PET-OMat"}, "ground_state": {"method": "r²SCAN", "program": "dft", "energy_above_hull_meV_per_atom": 54, "magnetic_order": "ferromagnetic"}, "notes_on_the_results": {"notes": ["The mean ε₁ first rises through zero at 0.39 eV, but with an ε₂ of 114 that is too damped to count as a plasmon. The lowest zero that is sharp, or has little loss, is the plasmon at 18.36 eV.", "The mean ε₂ of the transitions between bands is already over 1 at 0.3 eV, the lowest energy that is looked at, so no onset is given. A clear window, in which it stays under 1 just above the plasmon, is looked for only where the plasmon lies under 5 eV.", "The absorption of a small sphere of it in water has no strong, clear peak between 0.5 and 5 eV, but rises to 54 μm² per μm³ by 5 eV. The sphere's plasmon needs ε₁ near −3.5 and a small ε₂.", "The remaining notes are on the crystal's structure and ground state.", "DFT often gives a metal weak moments that the real one lacks, so this one's may not be real."]}, "run_times": {"this_property": ["r²SCAN single point with independent-particle optics (8 atoms, 864 k-points, 128 bands, k·p interpolation between the k-points, spin-polarised): 2.0 min on 4 vCPUs (AMD EPYC)."]}}